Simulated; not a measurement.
{"material": "amorphous SiO₂/largely crystalline HfO₂ with an oxide layer of 50% Ba and 50% Te", "family": "dipole layers between amorphous silica and largely crystalline hafnia", "design": {"dopant": "Te", "codopant": "Ba", "share": 50}, "added_cations_1e14_per_cm2": {"Ba": 3.63, "Te": 3.63}, "method": "Learned potentials made this structure. NEP89 quenched the two films, and PET-MAD relaxed them, and then, with every mass set to 25 u, melted the middle of the stack at 5000 K, held it at 3200 K for 4.5 ps, cooled it to 1400 K in 9 ps and then to 100 K, and relaxed it. r²SCAN at 500 eV (PAW, Γ point, dipole correction) then relaxed it for up to 12 steps, towards 0.12 eV/Å. Atoms tagged 0 stayed where the potentials put them, and those tagged 2 moved as one body. The undoped stacks' and crystalline oxides' values were calculated beforehand in the DFT code, with the same PAW files. A threshold shift is the vacuum step of a blank, which is the same stack with a layer of HfO₂, less this stack's.", "check_against_measurements": "This method missed its check: for six elements, differences between mean shifts were 0.32 V off, where 0.25 was allowed and predicting no change gives 0.44. That supports a large change's direction, and not its size. The other quantities are unchecked. No measured shift was compared for Ba. No measured shift was compared for Te.", "limits": "There is no silicon channel, gate metal or fixed charge, and the layer was put at the interface by hand. The potentials have no explicit long-range electrostatics. PET-MAD's energies favour large dipoles more than r²SCAN's do, so it probably exaggerates differences between layers. The slab's free faces can set its gap. The melt's height is fixed by an assumed volume for each oxide, which the added thickness mostly repeats.", "note": "This is one small glass. Its step scatters from glass to glass by 0.6 to 1.2 V, depending on the layer, so only the mean of many is a prediction. A state's shares are as the DFT code divides it among the atoms, and another division would give other shares.", "zero_of_the_shifts": "The blank only adds HfO₂ to HfO₂, which should shift nothing, yet its vacuum step lies 0.26 ± 0.05 V from that of the stack with no layer, for an unknown cause. So the zero of these shifts is unsure by about that much, and those from the blank were mostly more negative than the measured ones.", "threshold_shift_of_all_cells_V": {"mean": -1.042, "standard_error": 0.08, "cells": 127, "mean_from_the_stack_with_no_layer": -0.766}, "r2SCAN": {"vacuum_step_hafnia_less_silica_eV": -2.484, "slab_gap_eV": 2.327, "highest_filled_state_shares": {"O": 0.95, "Si": 0.04, "Hf": 0.0, "Ba": 0.01, "Te": 0.0}, "lowest_empty_state_shares": {"O": 0.43, "Si": 0.01, "Hf": 0.05, "Ba": 0.01, "Te": 0.51}, "threshold_shift_V": 0.839, "largest_force_left_eV_per_angstrom": 0.085, "dopants": {"Ba": {"effective_coordination_number": 6.54, "oxygen_bond_angstrom": 2.77, "share_of_its_oxygens_on_Si": 0.58, "share_of_its_oxygens_on_Hf": 0.35}, "Te": {"effective_coordination_number": 3.0, "oxygen_bond_angstrom": 1.899, "share_of_its_oxygens_on_Si": 0.31, "share_of_its_oxygens_on_Hf": 0.46}}, "Si_O_Si_bridges": 43, "oxygens_on_one_Si": 10, "O_O_bonds": 0}, "structure_from_the_learned_potentials": {"cell_angstrom": [10.5, 10.5, 30.0], "elements": "O Si Si O O Si Si O O Si O O Si O O O O O Si O O O O O O O O O Si O O Si O O O Si Si O O O Si O O O Si O O Si O O Si Si Si O Si O O O O Si O O Si Si Si O Si Si O O O O O O Hf O Hf Hf O O O O Hf Hf O Hf O O O O O O Hf Hf O O Hf Hf O O Hf O O Hf Hf O O O O Hf Hf O O Hf O O Hf O O O O O Hf O O Hf O Hf O Hf O O O O Hf O O O Hf O O O O Hf O Ba O O O Te O O Te O O O O Te Ba O O Ba Te Ba", "tags": "01110100000101101000111101010101000000001111011110100011100101011101100111221122212122111222121122112212222111121121112212121211122222121122112111111111111111111111", "positions_angstrom": [[0.079, 10.281, 7.734], [7.061, 3.472, 12.754], [7.91, 5.404, 10.808], [1.121, 3.473, 9.834], [1.404, 2.57, 7.531], [6.552, 3.026, 9.181], [5.028, 10.358, 7.099], [2.867, 2.865, 5.42], [10.083, 4.404, 7.754], [9.795, 4.608, 6.143], [2.537, 8.238, 8.503], [7.065, 5.006, 12.185], [1.362, 2.436, 5.909], [8.781, 8.463, 11.992], [6.892, 1.507, 9.77], [9.0, 10.304, 5.575], [9.447, 5.346, 11.086], [5.268, 10.115, 8.678], [1.043, 3.939, 8.33], [8.203, 4.44, 5.792], [0.716, 8.9, 10.295], [7.464, 6.941, 10.331], [0.417, 2.452, 12.03], [1.417, 6.425, 10.054], [4.459, 1.349, 6.795], [9.246, 0.494, 12.676], [0.972, 0.906, 5.519], [4.777, 0.696, 11.012], [0.024, 10.211, 6.097], [2.174, 4.721, 11.821], [4.045, 9.175, 6.566], [4.6, 2.323, 11.201], [6.815, 3.069, 7.575], [0.403, 8.743, 5.576], [2.076, 5.134, 7.936], [9.358, 0.05, 8.787], [3.682, 5.298, 8.158], [0.218, 3.483, 5.382], [10.279, 6.094, 5.693], [7.656, 1.917, 5.456], [2.777, 6.016, 10.876], [0.373, 9.122, 13.579], [7.246, 3.432, 14.339], [2.989, 2.346, 11.461], [0.621, 7.326, 6.316], [3.866, 5.483, 9.775], [5.562, 2.843, 12.386], [5.969, 0.186, 10.023], [8.68, 9.163, 9.315], [2.228, 7.192, 6.105], [9.381, 9.464, 13.149], [4.264, 2.882, 6.266], [7.805, 0.562, 6.32], [8.265, 0.832, 7.866], [9.498, 1.695, 11.597], [5.019, 3.058, 9.808], [7.354, 4.308, 9.707], [6.435, 10.212, 6.316], [4.238, 3.925, 7.524], [3.348, 7.008, 16.012], [4.31, 6.599, 7.404], [2.145, 5.867, 15.564], [3.308, 7.849, 7.114], [1.647, 3.259, 11.316], [1.115, 7.818, 9.215], [9.659, 1.049, 10.092], [7.058, 3.302, 6.004], [7.932, 8.462, 10.575], [3.127, 7.168, 11.889], [5.545, 3.432, 5.387], [0.199, 7.421, 7.9], [8.239, 2.663, 11.915], [7.005, 7.217, 20.584], [7.315, 1.93, 18.96], [4.231, 3.767, 23.092], [0.35, 3.769, 24.566], [6.028, 9.075, 20.517], [3.342, 7.486, 19.316], [5.647, 5.522, 22.609], [3.117, 5.516, 22.804], [2.791, 0.265, 24.615], [9.937, 8.787, 18.815], [6.895, 2.016, 24.192], [0.43, 5.48, 20.431], [8.368, 5.517, 22.804], [6.896, 9.015, 24.193], [2.141, 1.741, 19.404], [4.532, 0.308, 20.872], [7.055, 5.474, 18.719], [8.04, 7.265, 24.616], [5.6, 3.77, 24.564], [5.644, 2.019, 22.607], [3.231, 3.658, 19.344], [1.646, 9.014, 24.194], [8.237, 3.397, 16.968], [9.685, 3.807, 20.937], [1.646, 5.515, 24.195], [4.233, 7.267, 23.094], [1.709, 7.079, 20.432], [9.686, 7.222, 20.917], [1.646, 2.016, 24.192], [0.35, 0.269, 24.566], [4.629, 2.147, 18.904], [9.483, 3.766, 23.092], [9.482, 7.268, 23.093], [0.349, 7.271, 24.568], [0.395, 2.02, 22.609], [9.709, 6.699, 15.011], [10.041, 0.243, 20.781], [8.33, 7.229, 19.014], [5.826, 5.514, 20.431], [3.118, 9.016, 22.804], [9.589, 5.522, 18.912], [8.363, 3.762, 19.039], [8.041, 0.265, 24.615], [1.743, 3.885, 20.723], [8.555, 0.329, 19.126], [4.492, 3.725, 20.96], [2.791, 7.263, 24.617], [3.117, 2.018, 22.803], [3.136, 8.387, 15.102], [8.368, 9.017, 22.804], [3.562, 0.32, 18.983], [2.792, 3.766, 24.618], [1.603, 5.036, 18.543], [9.482, 0.267, 23.091], [7.134, 0.306, 20.831], [5.968, 2.004, 20.506], [8.121, 7.596, 16.969], [4.231, 0.267, 23.092], [5.599, 0.271, 24.565], [0.397, 5.521, 22.61], [8.368, 2.018, 22.802], [5.599, 7.27, 24.568], [0.5, 8.829, 20.47], [0.396, 9.02, 22.608], [2.192, 9.419, 19.573], [6.373, 1.371, 16.127], [6.896, 5.515, 24.194], [5.646, 9.02, 22.61], [4.537, 7.32, 20.985], [7.001, 3.803, 20.623], [8.042, 3.765, 24.617], [0.524, 2.181, 20.514], [8.427, 9.161, 14.521], [0.461, 9.093, 16.306], [6.671, 9.475, 10.818], [8.928, 0.447, 17.119], [4.696, 9.02, 18.952], [4.368, 9.96, 15.505], [4.214, 5.528, 19.108], [9.834, 2.214, 18.974], [8.157, 1.788, 15.855], [7.43, 9.131, 19.018], [2.703, 7.483, 17.43], [3.28, 0.074, 16.959], [3.654, 0.423, 14.154], [1.438, 4.508, 16.732], [5.624, 4.031, 16.326], [4.787, 6.405, 15.963], [3.011, 3.555, 17.068], [2.555, 9.671, 11.95], [7.982, 7.321, 15.145], [0.343, 6.537, 12.64]]}, "structure_after_r2SCAN": {"cell_angstrom": [10.5, 10.5, 30.0], "elements": "O Si Si O O Si Si O O Si O O Si O O O O O Si O O O O O O O O O Si O O Si O O O Si Si O O O Si O O O Si O O Si O O Si Si Si O Si O O O O Si O O Si Si Si O Si Si O O O O O O Hf O Hf Hf O O O O Hf Hf O Hf O O O O O O Hf Hf O O Hf Hf O O Hf O O Hf Hf O O O O Hf Hf O O Hf O O Hf O O O O O Hf O O Hf O Hf O Hf O O O O Hf O O O Hf O O O O Hf O Ba O O O Te O O Te O O O O Te Ba O O Ba Te Ba", "tags": "01110100000101101000111101010101000000001111011110100011100101011101100111221122212122111222121122112212222111121121112212121211122222121122112111111111111111111111", "positions_angstrom": [[0.079, 10.281, 7.734], [6.984, 3.546, 12.659], [7.875, 5.43, 10.745], [1.071, 3.475, 9.836], [1.404, 2.57, 7.531], [6.537, 3.007, 9.167], [5.028, 10.358, 7.099], [2.867, 2.865, 5.42], [10.083, 4.404, 7.754], [9.795, 4.608, 6.143], [2.537, 8.238, 8.503], [6.981, 5.074, 12.1], [1.362, 2.436, 5.909], [8.759, 8.441, 11.925], [6.89, 1.498, 9.78], [9.0, 10.304, 5.575], [9.402, 5.388, 11.08], [5.268, 10.115, 8.678], [1.043, 3.939, 8.33], [8.203, 4.44, 5.792], [0.701, 8.866, 10.3], [7.425, 6.946, 10.232], [0.372, 2.458, 12.035], [1.43, 6.413, 10.051], [4.459, 1.349, 6.795], [9.128, 0.516, 12.613], [0.972, 0.906, 5.519], [4.765, 0.686, 11.015], [0.024, 10.211, 6.097], [2.154, 4.706, 11.823], [4.045, 9.175, 6.566], [4.554, 2.309, 11.159], [6.815, 3.069, 7.575], [0.403, 8.743, 5.576], [2.076, 5.134, 7.936], [9.358, 0.05, 8.787], [3.682, 5.298, 8.158], [0.218, 3.483, 5.382], [10.279, 6.094, 5.693], [7.656, 1.917, 5.456], [2.781, 5.994, 10.879], [0.301, 9.189, 13.516], [7.127, 3.588, 14.253], [2.945, 2.329, 11.408], [0.621, 7.326, 6.316], [3.867, 5.463, 9.779], [5.505, 2.881, 12.33], [5.957, 0.184, 10.021], [8.671, 9.165, 9.29], [2.228, 7.192, 6.105], [9.308, 9.487, 13.058], [4.264, 2.882, 6.266], [7.805, 0.562, 6.32], [8.265, 0.832, 7.866], [9.444, 1.73, 11.57], [4.992, 3.018, 9.764], [7.338, 4.289, 9.692], [6.435, 10.212, 6.316], [4.238, 3.925, 7.524], [3.184, 7.252, 15.714], [4.31, 6.599, 7.404], [2.003, 6.096, 15.243], [3.308, 7.849, 7.114], [1.609, 3.255, 11.308], [1.12, 7.8, 9.208], [9.647, 1.066, 10.081], [7.058, 3.302, 6.004], [7.899, 8.454, 10.518], [3.134, 7.143, 11.894], [5.545, 3.432, 5.387], [0.199, 7.421, 7.9], [8.202, 2.72, 11.906], [6.673, 7.407, 20.335], [6.996, 2.124, 18.729], [3.912, 3.97, 22.823], [0.03, 3.972, 24.298], [5.696, 9.264, 20.25], [3.019, 7.692, 19.03], [5.327, 5.724, 22.34], [2.797, 5.719, 22.535], [2.471, 0.468, 24.346], [9.601, 8.988, 18.577], [6.575, 2.219, 23.924], [0.11, 5.692, 20.154], [8.049, 5.72, 22.535], [6.576, 9.218, 23.924], [1.82, 1.94, 19.139], [4.188, 0.513, 20.608], [6.722, 5.648, 18.474], [7.721, 7.468, 24.347], [5.28, 3.972, 24.295], [5.324, 2.222, 22.338], [2.903, 3.868, 19.048], [1.326, 9.217, 23.925], [7.946, 3.571, 16.76], [9.369, 4.01, 20.676], [1.326, 5.718, 23.926], [3.913, 7.47, 22.824], [1.382, 7.292, 20.143], [9.367, 7.43, 20.66], [1.326, 2.219, 23.923], [0.03, 0.472, 24.297], [4.31, 2.359, 18.629], [9.163, 3.97, 22.823], [9.162, 7.471, 22.824], [0.029, 7.474, 24.3], [0.075, 2.223, 22.34], [9.596, 6.716, 14.962], [9.72, 0.446, 20.528], [8.004, 7.422, 18.77], [5.498, 5.706, 20.161], [2.798, 9.218, 22.535], [9.263, 5.719, 18.664], [8.045, 3.951, 18.806], [7.721, 0.468, 24.346], [1.414, 4.102, 20.403], [8.226, 0.507, 18.879], [4.153, 3.926, 20.686], [2.471, 7.466, 24.348], [2.798, 2.221, 22.534], [3.04, 8.645, 14.823], [8.048, 9.22, 22.535], [3.241, 0.53, 18.718], [2.472, 3.969, 24.349], [1.293, 5.322, 18.213], [9.162, 0.47, 22.822], [6.792, 0.493, 20.579], [5.637, 2.208, 20.24], [7.839, 7.723, 16.744], [3.911, 0.47, 22.822], [5.279, 0.474, 24.296], [0.077, 5.724, 22.341], [8.048, 2.221, 22.534], [5.279, 7.473, 24.299], [0.184, 9.034, 20.204], [0.076, 9.223, 22.339], [1.842, 9.621, 19.235], [6.117, 1.55, 15.865], [6.576, 5.718, 23.925], [5.326, 9.223, 22.34], [4.2, 7.528, 20.711], [6.673, 3.998, 20.39], [7.722, 3.968, 24.348], [0.205, 2.382, 20.242], [8.328, 9.167, 14.394], [0.303, 9.345, 16.165], [6.65, 9.463, 10.81], [8.606, 0.624, 16.907], [4.369, 9.226, 18.693], [4.279, 10.201, 15.323], [3.894, 5.731, 18.837], [9.523, 2.409, 18.718], [7.898, 1.999, 15.621], [7.091, 9.314, 18.758], [2.467, 7.706, 17.116], [3.084, 0.308, 16.692], [3.633, 0.681, 13.963], [1.177, 4.798, 16.406], [5.315, 4.225, 16.101], [4.62, 6.635, 15.746], [2.693, 3.781, 16.792], [2.558, 9.662, 11.913], [7.867, 7.334, 14.946], [0.343, 6.599, 12.592]]}, "run_times": ["melt and quench of 2 cells with the learned potential PET-MAD, 64 runs (164 atoms): 2,436 to 5,922 s each on 4 vCPUs (AMD EPYC, Intel Xeon).", "r²SCAN relaxation, 127 runs (164 atoms): 134 to 1,048 s each on 16 vCPUs (AMD EPYC, Intel Xeon).", "HSE06 single point, 4 runs (164 atoms): 400 to 877 s each on 16 vCPUs (AMD EPYC, Intel Xeon)."]}